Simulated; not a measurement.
{"formula": "KAl5S8", "space_group": "C2/m", "property": "Bader charges", "method": {"name": "r²SCAN, with Bader's analysis of the density", "program": "our DFT code", "known_error": "In our tests on over 100 crystals, our DFT code's and VASP's mean charges of an element differed by 0.01 e in the median, and by about 0.3 e at most, in perchlorates, where our DFT code's match a calculation with all the electrons."}, "notes": ["Sites are numbered by element in the order of the structure's list, and are given only where an element's atoms differ by 0.05 e or more.", "A Bader charge is not an oxidation state: in a salt it's usually smaller, and in an alloy it also counts how the atoms share the space.", "Our own script averages the atoms' charges, and gives any maximum of the density on a bond between two like atoms of a non-metal or metalloid to those atoms.", "The remaining notes are on the crystal's structure and ground state.", "The gap in r²SCAN is typically 20 to 30% too narrow, by our tests."], "structure": {"cell": {"a": 17.749, "b": 3.538, "c": 8.719, "beta": 105.35}, "sites": [["K", "2a", 0, 0, 0], ["Al", "2d", 0, 0.5, 0.5], ["Al", "4i", 0.1524, 0, 0.4495], ["Al", "4i", 0.2069, 0, 0.8423], ["S", "4i", 0.0805, 0, 0.6415], ["S", "4i", 0.2611, 0, 0.3464], ["S", "4i", 0.3327, 0, 0.0173], ["S", "4i", 0.4209, 0, 0.687]], "relaxed_in": "r²SCAN", "starting_structure": "a calculated one, made by putting other elements into a structure from the Materials Project or the Crystallography Open Database and relaxing it with the learned potential PET-OMat"}, "values": {"mean_charges_e": {"K": 0.85, "Al": 2.37, "S": -1.58}, "charges_of_unlike_sites_e": {"S1": -1.61, "S2": -1.59, "S3": -1.56, "S4": -1.58}, "mean_basin_volumes_Å3": {"K": 20.9, "Al": 4.7, "S": 27.5}}, "ground_state": {"method": "r²SCAN", "program": "our DFT code", "energy_above_hull_meV_per_atom": 43, "magnetic_order": "none"}, "run_times": {"this_property": ["Our DFT code, r²SCAN single point with Bader charges (14 atoms, 192 k-points): 8 s on 16 vCPUs (AMD EPYC)."]}}